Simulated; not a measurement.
{"formula": "Mg6Rh5Zn", "space_group": "Immm", "property": "electric field gradients and quadrupole couplings", "method": {"name": "r²SCAN", "program": "dft", "known_error": "In our tests on 74 crystals, 83 quadrupole couplings of various elements lay typically 10% from the measured ones, and within 25% four times in five, though small ones can be far off."}, "notes": ["The gradients are for atoms at rest. Vzz is the tensor's principal value of largest size. A coupling is the size of eQVzz/h, for the isotope's tabulated quadrupole moment Q (Stone, IAEA, INDC(NDS)-0833, 2021). A site's number counts its element's sites in the structure's order."], "values": {"sites": {"Mg1": {"Vzz_1e21_V_per_m2": 0.76, "asymmetry": 0.31, "isotope": "25Mg", "quadrupole_coupling_size_MHz": 3.66, "highest_NQR_line_MHz": 1.08}, "Mg2": {"Vzz_1e21_V_per_m2": 0.56, "asymmetry": 0.19, "isotope": "25Mg", "quadrupole_coupling_size_MHz": 2.68, "highest_NQR_line_MHz": 0.799}, "Rh1": {"Vzz_1e21_V_per_m2": 6.34, "asymmetry": 0.21}, "Rh2": {"Vzz_1e21_V_per_m2": -0.52, "asymmetry": 0.01}, "Rh3": {"Vzz_1e21_V_per_m2": -1.96, "asymmetry": 0.66}, "Zn": {"Vzz_1e21_V_per_m2": 2.85, "asymmetry": 0.68, "Vzz_axis": "along b", "isotope": "67Zn", "quadrupole_coupling_size_MHz": 8.4, "highest_NQR_line_MHz": 2.34}}}, "structure": {"cell": {"a": 4.357, "b": 6.326, "c": 13.029}, "sites": [["Mg", "4g", 0, 0.2324, 0], ["Mg", "8l", 0, 0.2587, 0.328], ["Rh", "2b", 0, 0.5, 0.5], ["Rh", "4i", 0, 0, 0.1676], ["Rh", "4j", 0.5, 0, 0.3452], ["Zn", "2c", 0.5, 0.5, 0]], "relaxed_in": "r²SCAN", "starting_structure": "a calculated one from the Alexandria database"}, "ground_state": {"method": "r²SCAN", "program": "dft", "energy_above_hull_meV_per_atom": 0, "magnetic_order": "none"}, "notes_on_the_results": {"notes": ["At Mg1, Mg2, Rh1, Rh2 and Rh3, a coarser mesh of k-points may change the gradient by up to a quarter, or by 0.04 × 10²¹ V/m² where it is small."]}, "run_times": {"this_property": ["r²SCAN single point with electric field gradients (12 atoms, 1,080 k-points): 13 s on 16 vCPUs (AMD EPYC).", "r²SCAN single point with electric field gradients (12 atoms, 480 k-points): 28 s on 4 vCPUs (AMD EPYC).", "Together these used 5.3 vCPU-minutes."]}}